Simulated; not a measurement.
{"formula": "MoO3", "space_group": "Pna2_1", "property": "point defect", "of": {"defect": "F on O's site", "site": ["O", "4a", 0.1987, 0.2867, 0.4594]}, "method": {"name": "HSE06 supercell at one k-point, with the atoms held where r²SCAN left them after a search in PBEsol, and corrected for its size", "program": "VASP 6.6.1, with our DFT code for the band gap and the permittivities, and pydefect 0.10.1 for the correction", "known_error": "Twenty donors' levels were 0.13 eV from measured ones on average, but the eight deeper than 0.1 eV were 0.3 off and the worst 1.2."}, "notes": ["Charges from +1 to −1 were calculated, in a supercell of 64 atoms whose images lie 10.6 Å apart. There, at one mean-value k-point, away from Γ, VASP relaxed nine defect structures with PBEsol, and then, with r²SCAN, the best at each charge that the defect held. A relaxation stops, often at its first step in the second functional, once it is predicted to gain under 4 meV more in the first or 8 meV in the second, and that gain is counted. One that runs out of steps may have up to 50 meV left. The size correction (after Kumagai and Oba) uses a static permittivity of 10 to 125 by axis. Of three sites it is on the one that is lowest at a charge of +1, by 0.00 and 0.11 eV in PBEsol. Its other charges were started only there, and on another site its levels may differ.", "Only the nearest neighbours are listed, so longer bonds may be left out.", "In such a compound of Mo, HSE06's gap may be too wide as well as too narrow, and the levels' depths err with it.", "The remaining notes are on the crystal's structure and ground state.", "The gap in r²SCAN is typically 20 to 30% too narrow, by our tests."], "caution": "Some of these results are doubtful; see the notes after them.", "structure": {"cell": {"a": 5.587, "b": 5.423, "c": 7.164}, "sites": [["Mo", "4a", 0.0834, 0.006, 0], ["O", "4a", 0.0083, 0.9309, 0.2479], ["O", "4a", 0.1987, 0.2867, 0.4594], ["O", "4a", 0.2512, 0.7711, 0.5362]], "relaxed_in": "r²SCAN", "starting_structure": "a calculated one from the Alexandria database"}, "values": {"host_band_gap_eV": 3.08, "stable_charges": [1, 0], "further_charges_may_be_stable": true, "transition_levels": [{"charges": "+1/0", "above_valence_band_eV": 2.76, "below_conduction_band_eV": 0.31}]}, "ground_state": {"method": "r²SCAN", "program": "our DFT code", "energy_above_hull_meV_per_atom": 0, "magnetic_order": "none"}, "notes_on_the_results": {"notes": ["VASP then ran HSE06 on three of the defect's structures and on the perfect cell, with the atoms held. Those are the states that were stable in r²SCAN or might become so, and the hybrid hasn't tested any other charge. The valence-band top is the perfect cell's highest level, moved by r²SCAN's step from its k-point to the true top, and the gap of 3.1 eV is HSE06's by our DFT code.", "As the Fermi level rises through the gap, the defect's charge goes from +1 to 0. (+1/0) lies 2.76 eV above the valence-band top and 0.31 eV below the conduction-band bottom. No negative state was found to be stable in the gap (but no starting structure put a second electron into the first one's distortion).", "Counting from the valence-band top, the study from r²SCAN's energies, in the same gap, has (+1/0) at 2.53 eV. That study's energy at a charge of 0 isn't plain r²SCAN's, whose self-interaction tends to spread a carrier. The trapped electron's energy is taken from its orbital, as calculated in the same structure without that carrier. Not all of that study's levels are settled.", "At a charge of +1, it has 2 Mo at 1.97 to 2.32 Å, where O had 2 Mo at 1.73 to 2.26 Å. At a charge of 0, with one unpaired electron and 47% of the atoms' spin on one Mo, it has 2 Mo at 1.99 to 2.28 Å, where O had 2 Mo at 1.73 to 2.26 Å.", "At a charge of +1, HSE06 leaves a force of 0.9 eV/Å, net of any in the perfect cell, on an atom, so that state might gain up to some tenths of an eV by relaxing. With self-interaction taken out, the study in r²SCAN traps an electron 0.55 eV from the conduction-band bottom, at a charge of 0. Methods can differ by half an eV or more on such a carrier, even on one structure.", "At a charge of −1 the extra electrons spread widely from each of the search's usual starting structures that settled in PBEsol, whose conduction band lies too low. So three distorted starting structures were relaxed again at a k-point where that band lies 0.55 eV higher. None gave a settled structure with those electrons localised in the gap. A DX centre isn't ruled out."]}, "run_times": {"this_property": ["Our DFT code, r²SCAN single point (16 atoms, 48 k-points): 8 s on 4 vCPUs (AMD EPYC).", "Our DFT code, HSE06 single point with band energies (16 atoms, 54 k-points, bands at 3 k-points): 83 s on 16 vCPUs (AMD EPYC).", "Our DFT code, r²SCAN single point with band energies (16 atoms, 96 k-points, bands at 4 k-points): 16 s on 4 vCPUs (AMD EPYC).", "Our DFT code, r²SCAN DFPT Γ-point phonons, permittivity and Born charges with their ground state (16 atoms, 72 k-points, further k-points of its own for the field's response): 51 s on 16 vCPUs (AMD EPYC).", "Our DFT code, r²SCAN DFPT Γ-point phonons with their ground state (16 atoms, 280 k-points): 91 s on 16 vCPUs (AMD EPYC).", "pydefect, finite-size charge corrections, 13 runs: 2 to 3 s each on 4 vCPUs (AMD EPYC), summing to 34 s.", "Its runs, timed or not, include those on the perfect crystal, and the semilocal search for the defect's structures."]}}